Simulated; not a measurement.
{"formula": "K2Cr2GeSe6", "space_group": "C2/m", "property": "refractive index and optical absorption", "method": {"name": "r²SCAN+rVV10 by independent particles, moved to HSE06's gap, without excitons, local fields, phonons or spin–orbit coupling", "program": "dft", "known_error": "We have no test on magnets, and in our tests on 54 other crystals with direct gaps over 1.2 eV, it missed the refractive index measured below the gap by 3% on average."}, "notes": ["In a magnet one shift for all transitions is crude, and those within an ion's own shell, which colour many such crystals, are missing.", "HSE06 can open a false gap in a magnetic chalcogenide, pnictide or intermetallic compound of V, Cr, Fe, Co or Ni that is really a metal, or make a real gap far too wide: in one of our tests three times the measured one.", "The onsets share the error of HSE06's gap. In our tests on 44 magnetic insulators of 3d metals, HSE06 missed the measured gap, mostly an edge of absorption, by 0.7 eV on average, and was usually too wide.", "The remaining notes are on the crystal's structure and ground state.", "Without a U, the gap in r²SCAN+rVV10 of a compound with moments on an open d shell can be several times too narrow.", "r²SCAN+rVV10 can choose the wrong magnetic order, or give one to a crystal that really has none."], "caution": "Some of these results are doubtful; see the notes after them.", "values": {"refractive_index_at_long_wavelengths": 2.8, "electronic_permittivity": 7.82, "refractive_index_at_589_nm": 2.89, "refractive_index_at_589_nm_by_polarisation": {"nearly perpendicular to the ab plane": 2.78, "along b": 2.86, "at 6° from a": 3.04}, "birefringence_at_long_wavelengths": 0.477, "birefringence_at_589_nm": 0.26, "abbe_number": null, "onset_of_direct_absorption_at_1_per_μm_eV": 1.61, "onset_above_band_gap_eV": 0.29, "onset_of_direct_absorption_at_10_per_μm_eV": 1.82, "direct_absorption_at_589_nm_per_μm": 9.1, "efficiency_of_an_ideal_solar_cell_0.5_μm_thick_by_direct_absorption_percent": 23.6}, "structure": {"cell": {"a": 6.422, "b": 11.116, "c": 7.963, "beta": 105.42}, "sites": [["K", "4g", 0, 0.1674, 0], ["Cr", "4h", 0, 0.3326, 0.5], ["Ge", "2c", 0, 0, 0.5], ["Se", "4i", 0.2744, 0, 0.3182], ["Se", "8j", 0.2291, 0.1671, 0.6806]], "relaxed_in": "r²SCAN+rVV10", "starting_structure": "a calculated one from the Alexandria database"}, "ground_state": {"method": "r²SCAN+rVV10", "program": "dft", "energy_above_hull_meV_per_atom": 39, "magnetic_order": "antiferromagnetic"}, "notes_on_the_results": {"notes": ["Every transition is moved up by 0.42 eV, which makes the least direct gap 1.57 eV, as in HSE06. The band gap in HSE06 is 1.32 eV, and without phonons nothing is absorbed between the two.", "The transition across r²SCAN+rVV10's least direct gap is weak: its Kane energy 2|p|²/m is 0.04 eV, as a mean over polarisations. The first transition at that point whose mean Kane energy is 1 eV or more lies 1.84 eV higher.", "Some polarisation reaches 1 per μm at 1.57 eV, and at 2.05 eV all of them do, a spread of 0.48 eV. The first polarisation lies at 4° from a and the last nearly perpendicular to the ab plane, 82° apart.", "Up to 9 eV, the mean ε₂, smoothed by 0.1 eV, has peaks of 3.8 at 1.9 eV, 8.4 at 3.0 eV, 7.2 at 4.6 eV and 9.6 at 6.0 eV.", "Light of 589 nm lies above the direct gap, so the index there is the real part of a complex one, which we haven't tested and which can change fast with the wavelength. The mean index rises by 0.2403 from 656 to 486 nm, for an Abbe number of 7.9, which doesn't count, since the crystal absorbs at or near those wavelengths.", "Sunlight (AM1.5G) offers 35.4 mA/cm² above the band gap of 1.32 eV, of which a film 500 nm thick on a mirror, with no reflection at its front, absorbs 25.1 by direct transitions. With only the radiative loss of a perfect absorber with that gap, a film's efficiency would be 23.6%."]}, "run_times": {"this_property": ["HSE06 single point with band energies (22 atoms, 18 k-points, bands at 7 k-points, spin-polarised): 82 s on 32 vCPUs (Intel Xeon).", "PBEsol+U single point (22 atoms, 9 k-points, spin-polarised): 27 s on 4 vCPUs (Intel Xeon).", "HSE06 single point (22 atoms, 18 k-points, spin-polarised): 2.1 min on 16 vCPUs (Intel Xeon).", "r²SCAN+rVV10 single point with independent-particle optics (22 atoms, 80 k-points, 20-point k-mesh for the optics, 276 bands, k·p interpolation between the k-points, spin-polarised): 3.2 min on 16 vCPUs (Intel Xeon).", "r²SCAN+rVV10 single point with independent-particle optics (22 atoms, 80 k-points, 1 k-point for the optics, 53 empty bands, spin-polarised): 1.9 min on 16 vCPUs (Intel Xeon).", "Together these used 2.7 vCPU-hours."]}}